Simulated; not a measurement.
{"formula": "Ba3MnU2S9", "space_group": "P-3m1", "property": "effective masses", "method": {"name": "r²SCAN+rVV10 without spin–orbit coupling or phonons, as the bare bands' conductivity masses, averaged over each edge's carriers at 300 K", "program": "The DFT code and BoltzTraP2 26.3.1"}, "notes": ["A carrier's mass is the harmonic mean over directions.", "The distance to the next band is the least at one k-point, among the states within 0.1 eV of the edge.", "Spin–orbit coupling splits a degenerate valence top, and can make the holes' density-of-states mass lighter.", "The moments are held in their order, which a real crystal may have lost at 300 K. Another order, even of nearly the same energy, can halve or double a heavy mass.", "Values are capped at 50 mₑ. A heavier mass is only rough, and the interpolation's noise can make it far too light.", "In reality an actinide's 5f bands are much changed by spin–orbit coupling and by correlation, which are left out, so the figures for any edge that is made of them are only a rough guide.", "The remaining notes are on the crystal's structure and ground state.", "A partly filled 5f shell has several states in r²SCAN, and a calculation can end in one that is up to 0.1 eV per atom above the lowest, with another gap and another ranking of the magnetic orders.", "The ground state's moments on uranium are the spins alone, without the orbital moments that spin–orbit coupling brings. The real moments on uranium, and their order, may be quite different, or they may vanish.", "r²SCAN puts the filled 5f levels of uranium too high and the empty ones too low, so the real gap may be much wider than r²SCAN's.", "r²SCAN+rVV10 can choose the wrong magnetic order, or give one to a crystal that really has none."], "caution": "Some of these results are doubtful; see the notes after them.", "values": {"electron_mass_mₑ": 4.0, "electron_masses_by_direction_mₑ": {"in the ab plane": 2.7, "along c": "over 50"}, "electron_density_of_states_mass_mₑ": 2.8, "effective_density_of_conduction_states_at_300_K_per_cm3": 1.2e+20, "distance_to_the_next_conduction_band_of_its_spin_eV": 0.15, "hole_mass_mₑ": 19, "hole_masses_by_direction_mₑ": {"in the ab plane": 12, "along c": "over 50"}, "hole_density_of_states_mass_mₑ": 16, "effective_density_of_valence_states_at_300_K_per_cm3": 1.6e+21, "distance_to_the_next_valence_band_of_its_spin_eV": 0.0}, "structure": {"cell": {"a": 7.142, "c": 8.816}, "sites": [["Ba", "1a", 0, 0, 0], ["Ba", "2d", "1/3", "2/3", 0.3438], ["Mn", "1b", 0, 0, 0.5], ["U", "2d", "1/3", "2/3", 0.8188], ["S", "3e", 0.5, 0, 0], ["S", "6i", 0.1621, 0.8379, 0.6618]], "relaxed_in": "r²SCAN+rVV10", "starting_structure": "a calculated one from the Alexandria database"}, "ground_state": {"method": "r²SCAN+rVV10", "program": "dft", "energy_above_hull_meV_per_atom": 0, "magnetic_order": "antiferromagnetic"}, "notes_on_the_results": {"notes": ["Electrons: 2.67 mₑ in the ab plane and 510 along c, with a harmonic mean of 4.00. Their density-of-states mass, with all bands and valleys, is 2.83 mₑ. At the edge's own wavevector, the next band of its spin lies 0.16 eV higher. Among the states within 0.1 eV of the edge, that vertical distance falls to about 0.15 eV.", "Holes: 12.5 mₑ in the ab plane and 750 along c, with a harmonic mean of 18.6. Their density-of-states mass, with all bands and valleys, is 16.0 mₑ. Two bands of one spin meet at the edge, to within 5 meV.", "The gap of these bands, 0.96 eV, is well under HSE06's, 1.75, so their edges may be other states than the real ones, or have other shapes.", "The magnetic cell is twice as large as the crystal's primitive cell. That folds the bands, so the next band can be the same one, brought from another wavevector."], "on_the_method": {"known_error": "We have no test on magnets or on bands as narrow as its electrons' and holes', whose masses depend strongly on the functional, and whose real carriers often hop as small polarons."}}, "run_times": {"this_property": ["r²SCAN+rVV10 single point with band energies, 7 runs (30 atoms, 81 k-points, spin-polarised): from 33 s (bands at 27 k-points) to 5.6 min (bands at 160 k-points) on 16 vCPUs, summing to 21 min.", "BoltzTraP2, band interpolation and Boltzmann transport (30 atoms, 28 bands, 96 irreducible k-points): 5 s on 4 vCPUs (AMD EPYC).", "Together these used 5.6 vCPU-hours."]}}